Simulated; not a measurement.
{"formula": "SrCuCrS3", "space_group": "Cmcm", "property": "phonon spectrum", "method": {"name": "harmonic phonons by finite displacements in r²SCAN", "program": "The DFT code for the forces and phonopy 4.13 for the interpolation, with our own scripts for the force constants and sums", "known_error": "In our tests of r²SCAN on magnetic insulators, mostly with a U, the highest optical frequency at Γ, without any longitudinal shift, was typically 1% from the measured one and at worst 35% (17 crystals), and the entropy, which lacks the spins' part, up to 22% too low (4)."}, "notes": ["The force constants are from frozen waves at 6 distinct wavevectors, on a superlattice that is at least 7 Å across.", "On a superlattice under 10 Å across the displacements may be off by 5% or more, since it has few of the long waves on which they rest.", "The sums over the modes are given whether or not the crystal survives to each temperature, and leave out anharmonicity, thermal expansion and the spins' part.", "An instability between the calculated wavevectors could be missed, as could a weak one to a uniform strain.", "The Debye temperature is that of a Debye spectrum with the same mean frequency, and can lie far from the usual one, which rests on the sound waves.", "The dispersion's lines are in the reciprocal axes of the conventional cell, and run from Γ up to the wave that doubles the primitive cell. A point with * is interpolated, which is least sure for the lowest branches, and can make a real mode imaginary. On a superlattice under 10 Å across, a low mode with * can be off by half or more, as one was in our test of HfVGe. Without the LO–TO splitting, its longitudinal modes may be too low at ζ = 0, and any interpolated point is less sure.", "Wavevectors q are in the reciprocal axes of the conventional cell. After ≡ comes the shortest equivalent one.", "The remaining notes are on the crystal's structure and ground state.", "r²SCAN can choose the wrong magnetic order, or give one to a crystal that really has none."], "caution": "Some of these results are doubtful; see the notes after them.", "structure": {"cell": {"a": 3.764, "b": 12.64, "c": 9.422}, "sites": [["Sr", "4c", 0, 0.25, 0.25], ["Cu", "4c", 0, 0.5322, 0.25], ["Cr", "4a", 0, 0, 0], ["S", "4c", 0, 0.9309, 0.25], ["S", "8f", 0, 0.3733, 0.5459]], "relaxed_in": "r²SCAN", "starting_structure": "a calculated one from the Open Quantum Materials Database"}, "values": {"has_imaginary_modes": false, "highest_frequency_cm-1": 351, "optical_frequencies_at_gamma_cm-1": [68, 76, 79, 96, 100, 105, 111, 114, 116, 119, 133, 135, 148, 153, 195, 205, 208, 208, 214, 216, 222, 256, 259, 268, 271, 274, 303, 303, 307, 308, 308, 322, 330], "frequencies_at_zone_boundary_cm-1": {"q = (0, 0, 1/2)": [44, 44, 48, 48, 86, 86, 98, 98, 99, 99, 116, 116, 134, 134, 141, 141, 164, 164, 206, 206, 215, 215, 236, 236, 267, 267, 277, 277, 281, 281, 305, 305, 316, 316, 324, 324], "q = (1, 0, 0) ≡ (0, 1, 0)": [50, 72, 73, 75, 81, 83, 96, 103, 104, 109, 111, 114, 115, 130, 144, 144, 154, 194, 197, 203, 207, 218, 225, 226, 256, 265, 268, 273, 276, 293, 303, 307, 317, 320, 328, 331], "q = (1/2, 1/2, 0)": [68, 71, 86, 95, 107, 109, 111, 111, 119, 126, 145, 149, 153, 160, 168, 203, 206, 207, 208, 211, 212, 213, 220, 224, 230, 240, 249, 266, 291, 294, 296, 298, 305, 309, 345, 351], "q = (1/2, 1/2, 1/2)": [71, 71, 91, 91, 104, 104, 115, 115, 121, 121, 154, 154, 169, 169, 177, 177, 206, 206, 211, 211, 215, 215, 221, 221, 240, 240, 256, 256, 292, 292, 299, 299, 304, 304, 348, 348], "q = (1, 0, 1/2) ≡ (0, 1, 1/2)": [71, 71, 78, 78, 88, 88, 93, 93, 106, 106, 113, 113, 123, 123, 138, 138, 167, 167, 196, 196, 225, 225, 228, 228, 267, 267, 272, 272, 281, 281, 305, 305, 321, 321, 326, 326]}, "dispersion_cm-1": {"(ζ, 0, 0)": {"ζ = 0": [0, 0, 0, 68, 76, 79, 96, 100, 105, 111, 114, 116, 119, 133, 135, 148, 153, 195, 205, 207, 208, 214, 216, 222, 256, 259, 268, 271, 274, 303, 303, 307, 308, 308, 322, 330], "ζ = 1/2*": [66, 73, 87, 97, 101, 107, 112, 112, 116, 133, 145, 149, 156, 156, 169, 202, 206, 208, 209, 210, 212, 217, 221, 227, 228, 234, 251, 266, 291, 294, 296, 298, 305, 309, 345, 351], "ζ = 1": [50, 72, 73, 75, 81, 83, 96, 103, 104, 109, 111, 114, 115, 130, 144, 144, 154, 194, 197, 203, 207, 218, 225, 226, 256, 265, 268, 273, 276, 293, 303, 307, 317, 320, 328, 331]}, "(0, ζ, 0)": {"ζ = 0": [0, 0, 0, 68, 76, 79, 96, 100, 105, 111, 114, 116, 119, 133, 135, 148, 153, 195, 205, 207, 208, 214, 216, 222, 256, 259, 268, 271, 274, 303, 303, 307, 308, 308, 322, 330], "ζ = 1/2*": [31, 45, 69, 74, 76, 85, 90, 94, 108, 109, 110, 115, 123, 126, 140, 148, 154, 198, 199, 201, 208, 220, 220, 222, 257, 261, 268, 272, 274, 297, 303, 307, 314, 315, 322, 333], "ζ = 1": [50, 72, 73, 75, 81, 83, 96, 103, 104, 109, 111, 114, 115, 130, 144, 144, 154, 194, 197, 203, 207, 218, 225, 226, 256, 265, 268, 273, 276, 293, 303, 307, 317, 320, 328, 331]}, "(0, 0, ζ)": {"ζ = 0": [0, 0, 0, 68, 76, 79, 96, 100, 105, 111, 114, 116, 119, 133, 135, 148, 153, 195, 205, 207, 208, 214, 216, 222, 256, 259, 268, 271, 274, 303, 303, 307, 308, 308, 322, 330], "ζ = 1/4*": [21, 25, 49, 62, 63, 90, 97, 98, 102, 110, 113, 118, 125, 134, 136, 146, 156, 180, 205, 207, 214, 215, 225, 229, 260, 264, 268, 271, 281, 293, 303, 306, 311, 315, 322, 329], "ζ = 1/2": [44, 44, 48, 48, 86, 86, 98, 98, 99, 99, 116, 116, 134, 134, 141, 141, 164, 164, 206, 206, 215, 215, 236, 236, 267, 267, 277, 277, 281, 281, 305, 305, 316, 316, 324, 324]}}, "density_of_states": {"bin_width_cm-1": 20, "percent_of_modes": [0, 0, 1, 6, 9, 10, 8, 8, 4, 4, 11, 7, 5, 7, 6, 8, 4, 2]}, "mean_frequency_cm-1": 194, "mean_frequency_by_element_cm-1": {"Sr": 110, "Cu": 136, "Cr": 192, "S": 241}, "debye_temperature_of_the_mean_frequency_K": 372, "widest_gap_cm-1": 0, "zero_point_energy_meV_per_atom": 36.0, "vibrational_free_energy_meV_per_atom": {"50 K": 36, "100 K": 33, "200 K": 16, "298 K": -10, "600 K": -134, "1000 K": -358}, "vibrational_entropy_J_per_K_mol_atoms": {"50 K": 2.6, "100 K": 9.3, "200 K": 21.6, "298 K": 30.4, "600 K": 47.1, "1000 K": 59.7}, "isochoric_heat_capacity_J_per_K_mol_atoms": {"50 K": 5.8, "100 K": 13.9, "200 K": 20.9, "298 K": 23.0, "600 K": 24.4, "1000 K": 24.8}, "isochoric_specific_heat_at_298_K_J_per_g_K": 0.46, "mean_on_site_force_constant_N_per_m": {"Sr": 71, "Cu": 88, "Cr": 123, "S": 119}, "rms_displacement_along_one_axis_at_298_K_Å": {"Sr": 0.1, "Cu": 0.102, "Cr": 0.08, "S": 0.085}, "rms_displacement_along_one_axis_at_0_K_Å": {"Sr": 0.045, "Cu": 0.049, "Cr": 0.044, "S": 0.05}, "rms_displacement_by_axis_at_298_K_Å": {"Sr": {"a": 0.082, "b": 0.092, "c": 0.12}, "Cu": {"a": 0.103, "b": 0.103, "c": 0.101}, "Cr": {"a": 0.076, "b": 0.083, "c": 0.08}, "S": {"a": 0.085, "b": 0.085, "c": 0.085}}}, "ground_state": {"method": "r²SCAN", "program": "dft", "energy_above_hull_meV_per_atom": 48, "magnetic_order": "ferromagnetic"}, "notes_on_the_results": {"notes": ["No Born charges could be had, so the LO–TO splitting is left out near Γ, and the top of each band of modes may be too low. So may the highest frequency, and any gap between the bands may be too wide or not be real.", "The zone's boundary is listed only where a wave doubles the cell. The softest mode there has 33% of its kinetic energy on Sr, 29% on S, 24% on Cu and 14% on Cr, and moves the atoms mostly along b.", "The spectrum has no gap wider than 6 cm⁻¹.", "The forces are those of its calculated ferromagnetic order at 0 K.", "The remaining notes are on the crystal's structure and ground state.", "Without a U, the gap in r²SCAN of a compound with moments on an open d shell can be several times too narrow."]}, "run_times": {"this_property": ["r²SCAN single point, 55 runs (spin-polarised): from 21 s (12 atoms, 320 k-points) to 3.1 min (24 atoms, 160 k-points) on 16 vCPUs (AMD EPYC), summing to 91 min.", "PBEsol+U single point, 12 runs (12 atoms, spin-polarised): from 8 s (24 k-points, light settings) to 17 s (40 k-points) on 4 vCPUs (AMD EPYC), summing to 2.4 min.", "PBEsol+U single point (12 atoms, 432 k-points, spin-polarised): 16 s on 16 vCPUs (AMD EPYC).", "PBEsol+U search for the lowest filling of the orbitals, 2 runs (12 atoms, 12 k-points, spin-polarised, light settings): 7 to 8 s each on 4 vCPUs (AMD EPYC).", "PBEsol+U relaxation (12 atoms, 160 k-points, spin-polarised, 6 steps): 20 s on 16 vCPUs (AMD EPYC).", "PBEsol+U single point with band energies, 3 runs (12 atoms, 432 k-points, spin-polarised): from 14 s (bands at 17 k-points) to 21 s (bands at 187 k-points) on 16 vCPUs (AMD EPYC), summing to 49 s.", "phonopy, phonon spectrum and thermal properties from given force constants (12 atoms): 2 s on 4 vCPUs (AMD EPYC).", "phonopy, phonon density of states from given force constants (12 atoms): 1 s on 4 vCPUs (AMD EPYC).", "phonopy, phonon dispersion from given force constants (12 atoms): 2 s on 4 vCPUs (AMD EPYC).", "Together these used 25 vCPU-hours."]}}